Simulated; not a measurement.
{"formula": "Mg8NiAu2", "space_group": "C2/m", "property": "Mössbauer parameters", "of": {"nucleus": "197Au"}, "method": {"name": "r²SCAN", "program": "dft", "known_error": "Those of linear gold(I) were 11 to 38% too small, and those of square-planar gold(III) up to 1.9 mm/s off, most of all where the measured one is near zero."}, "notes": ["Spin–orbit coupling is left out, which can move the gradients at and beside Au. In our tests it moved some heavy elements' by next to nothing, and Bi's in Bi₂Se₃ by over half.", "Where the asymmetry is near 1, the signs and Vzz's axis say little.", "The line was fitted to shifts from −1.47 to +2.45 mm/s, so one outside that range may be further off."], "values": {"sites": {"Au": {"isomer_shift_mm_per_s": null, "quadrupole_splitting_mm_per_s": 1.03, "Vzz_1e21_V_per_m2": 8.42, "asymmetry": 0.99}}}, "structure": {"cell": {"a": 15.228, "b": 4.582, "c": 6.438, "beta": 112.48}, "sites": [["Mg", "4i", 0.1008, 0, 0.4288], ["Mg", "4i", 0.1591, 0, 0.9337], ["Mg", "4i", 0.3096, 0, 0.7342], ["Mg", "4i", 0.4797, 0, 0.2137], ["Ni", "2a", 0, 0, 0], ["Au", "4i", 0.3205, 0, 0.3192]], "relaxed_in": "r²SCAN", "starting_structure": "a calculated one from the Alexandria database"}, "ground_state": {"method": "r²SCAN", "program": "dft", "energy_above_hull_meV_per_atom": 54, "magnetic_order": "none"}, "notes_on_the_results": {"notes": ["The parameters are for atoms at rest. Velocities are for the γ ray of 77.3 keV. The splitting has the sign of eQVzz, for the ground level's tabulated quadrupole moment Q of +547 mb (Stone, IAEA, INDC(NDS)-0833, 2021).", "At Au the isomer shift comes out as +5.58 mm/s.", "At Au, a coarser mesh of k-points changes the quadrupole splitting by 0.07 mm/s.", "At Au the asymmetry is so near 1 that the quadrupole splitting and Vzz have no sign.", "By Löwdin's projections in the DFT code, Au's d orbitals hold 9.83 electrons, and dxy + dx²−y² − (dxz + dyz)/2 − dz² is −0.01, with z along the axis of Vzz. These counts move charge from anions to cations, so they compare only between sites with like neighbours, and to about 0.03 electron. A positive imbalance makes Vzz more positive, but uneven p orbitals, which aren't counted, often outweigh it.", "The isomer shift is against a source in Pt, from the density at the nucleus by a straight line that is fitted to the measured shifts of 12 sites. It misses those by nearly a fifth of their range, so the shift isn't given as a value."]}, "run_times": {"this_property": ["r²SCAN single point with electric field gradients (11 atoms, 960 k-points): 2.5 min on 4 vCPUs (Intel Xeon).", "r²SCAN single point with electric field gradients on a coarser k-mesh as a check (11 atoms, 480 k-points): 1.8 min on 4 vCPUs (Intel Xeon).", "r²SCAN single point (11 atoms, 480 k-points): 31 s on 16 vCPUs (Intel Xeon).", "Together these used 25 vCPU-minutes."]}}